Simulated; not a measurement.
{"capacitor": "A film of wurtzite Al₀.₆₇Sc₀.₃₃N (0001), 8 cation planes thick, at the polar bulk's lattice, between Mo(110) electrodes, with 2/3 N added for each outermost cation at the top face", "model": "It's a periodic stack at 0 K, which starts as one domain with abrupt, coherent interfaces, though the search may move their outermost anions. One slab of the electrode joins the film's top to the next image's bottom, which shorts the capacitor. The cell's area is 82.9 Å², each plane has 9 of the film's cations, and the electrodes are strained onto it. The alloy is one ordered arrangement, with the same composition in every layer, and its rarer cations in zigzag chains of neighbours across the film, so its gap can differ from a random alloy's. Unless a change is named, the film starts stoichiometric, in whole bilayers. Polarisation is counted from the flat, layered form's, so it points to the metal-polar face.", "method": "Plane-wave PAW DFT in VASP 6.6.1 at 520 eV, with 3 irreducible k-points, Gaussian smearing of 0.15 eV and no spin. For each face the learned potential PET-MAD proposed structures, from a basin-hopping search of the registry and the outermost atoms' places, at one orientation of the electrode. Where it found several low ones, they were ranked by three DFT steps each, in a film of 6 cation planes whose middle was held as in the bulk. The whole stack's atoms and its third cell vector were then relaxed in r²SCAN+rVV10, with PET-MAD proposing the steps. Every other method is a single point on that structure. A barrier is the distance from the Fermi level to the film's band edge, extrapolated to its outermost cations along the straight line of the electrostatic potential at its middle's atoms, whose slope is the field. In a polar (001) fluorite that line is fitted with a tail from each face, which falls to 31% a plane, so its field is the one that the middle would have without the faces' distortions. r²SCAN+rVV10's edges are those of a crystal that repeats the film's middle, on a Γ-centred mesh and without spin–orbit coupling. Each other method's edges are those, moved by its difference from r²SCAN+rVV10 in the bulk. r²SCAN+rVV10, PBEsol, LDA and RPBE, whose gaps are too small, are each self-consistent in the whole stack, as is TASK, whose gap is wider. The values with HSE06's edges keep r²SCAN+rVV10's potential and Fermi level in the stack. The polarisation is the Berry phase of the crystal that repeats the middle, and the displacement field adds the electrons' response to the film's field, by PBEsol's optical permittivity. A layer's offset is null where it lacks a fifth or more of the bulk's anions. A contact is a pair within 1.2 times the sum of its covalent radii, and isn't a bond where anions lie between two metals.", "known_errors": "These ideal interfaces miss our marks against measured ones, which are rough, oxidised and full of defects. Our 52 barriers with HSE06's edges are a mean of 0.6 eV (28%) off, counting three that we couldn't calculate as wholly wrong, and their changes between electrodes 0.47 eV (94%), with 71% of signs right. In GaN the Fermi level always came out too near the valence band, by up to 1.2 eV. In our own tests, HSE06 in the whole stack differed from its edges alone by a mean of 0.15 eV, and by up to 0.7 (25%). An electrode twice as thick moved two stacks' barriers by up to 0.07 eV (3%), and Quantum ESPRESSO matched VASP's PBEsol barriers to a mean of 0.01 eV (under 1%). The barriers' changes on switching also miss our mark. Eight are a mean of 0.7 eV (130%) from measured ones, which is worse than guessing no change. SrRuO₃'s screening length on BaTiO₃ is 2.1 and 3.4 times two measured ones. An electrode twice as thick moved two stacks' changes by 0.05 eV (14 and 10%). The four built-in voltages that we checked against measurements were a mean of 1.3 V (about 190%) off, and two had the wrong sign. These energies have no measured values to be checked against. Faces of nearly the same energy can have very different barriers, and the search can miss a lower one. Between HfO₂, Hf₀.₅Zr₀.₅O₂ and ZrO₂ on one electrode, beyond the usual shift between those films, 30% of the barriers differed by over 0.25 eV (14% of their mean), and the worst by 2.5 eV, which can reverse the change on switching. So such a difference may come from the face that was found, and not from the film or electrode.", "numerical_checks": {"polarised_upwards": "The relaxation took 7 DFT points, and left a largest force of 0.030 eV/Å. A single point with spin ended with no moment over 0.05 µB. A finer k-mesh moves PBEsol's barriers by up to 0.003 eV (0.1% of its gap), and the voltage across the film from 0.527 to 0.524 V (by 1%).", "polarised_downwards": "The relaxation took 5 DFT points, and left a largest force of 0.025 eV/Å. A single point with spin ended with no moment over 0.05 µB. A finer k-mesh moves PBEsol's barriers by up to 0.002 eV (0.1% of its gap), and the voltage across the film from 0.372 to 0.373 V (by 0%)."}, "the_film's_bulk": {"lattice": "stress-free", "atoms_in_its_cell": 12, "that_cell's_r²SCAN+rVV10_edges_A": [5.636, 5.657, 4.96], "angles_deg": [90.0, 90.0, 119.9], "gaps_eV": {"r²SCAN+rVV10": 3.28, "PBEsol": 2.8, "LDA": 2.75, "RPBE": 2.94, "TASK": 3.93, "HSE06": 4.2}, "the_polar_phase's_r²SCAN+rVV10_polarisation_across_the_film_uC_per_cm2": 106.3, "its_PBEsol_optical_permittivity": 5.7}, "the_electrodes": {"crystal": "bcc Mo", "face": "Mo(110)", "r²SCAN+rVV10_bulk_a_b_c_A": [3.14, 3.14, 3.14], "principal_strains_to_fit_the_film_percent": [3.6, -4.3], "atomic_planes": 5, "atoms_in_its_first_plane": {"Mo": 12}}, "on_switching": {"about": "Each polarity has its own lowest interfaces, so these include any change in their bonding or registry, which a real electrode may not follow. The effective screening length is ε₀ times the barrier's change over the displacement field's, and is negative where that bonding outweighs the imperfect screening.", "the_bottom_electrode": {"electron_barrier_with_the_polarisation_pointing_away_less_towards_it_eV": {"r²SCAN+rVV10": -0.3, "PBEsol": -0.27, "LDA": -0.25, "RPBE": -0.28, "TASK": -0.34, "the_methods_agree_in_sign": "yes", "PBEsol_on_a_finer_k-mesh": -0.27}, "r²SCAN+rVV10_effective_screening_length_A": -0.012}, "the_top_electrode": {"electron_barrier_with_the_polarisation_pointing_away_less_towards_it_eV": {"r²SCAN+rVV10": 0.14, "PBEsol": 0.11, "LDA": 0.12, "RPBE": 0.13, "TASK": 0.21, "the_methods_agree_in_sign": "yes", "PBEsol_on_a_finer_k-mesh": 0.12}, "r²SCAN+rVV10_effective_screening_length_A": 0.006}, "built-in_voltage_as_the_top's_electron_barrier_less_the_bottom's_interpolated_to_no_displacement_field_V": {"r²SCAN+rVV10": 0.49, "PBEsol": 0.45, "LDA": 0.45, "RPBE": 0.46, "TASK": 0.55, "the_methods_agree_in_sign": "yes"}, "mean_of_the_two_electron_barriers_upwards_less_downwards_eV": {"r²SCAN+rVV10": -0.22, "PBEsol": -0.19, "LDA": -0.18, "RPBE": -0.21, "TASK": -0.27, "the_methods_agree_in_sign": "yes"}, "energy_polarised_upwards_less_downwards_J_per_m2": {"r²SCAN+rVV10": -1.53, "PBEsol": -1.37, "LDA": -1.35, "RPBE": -1.43, "the_methods_agree_in_sign": "yes", "PBEsol_on_a_finer_k-mesh": -1.35}, "r²SCAN+rVV10_voltage_on_the_top_electrode_that_would_make_both_equally_stable_to_first_order_V": 0.72}, "what_the_change_does": {"about": "These are against the same capacitor with no change. The changed face was searched afresh, so they include any change in its reconstruction or registry, which can outweigh a small change's own effect. The N comes from N₂ at 0 K, with no zero-point energy or correction of the molecule's binding.", "without_the_change": "It stays polar, with 103% of the bulk's polarisation across its middle.", "polarised_upwards": {"outcome": "It stays polar, with 103% of the bulk's polarisation across its middle.", "shift_of_the_top's_electron_barrier_eV": {"r²SCAN+rVV10": 0.21, "PBEsol": 0.19, "LDA": 0.2, "RPBE": 0.19, "TASK": 0.23, "the_methods_agree_in_sign": "yes"}, "energy_of_the_change_eV_for_each_atom_added": {"r²SCAN+rVV10": -2.04, "PBEsol": -1.88, "LDA": -2.25, "RPBE": -1.34, "the_methods_agree_in_sign": "yes", "PBEsol_on_a_finer_k-mesh": -1.88}}, "polarised_downwards": {"outcome": "It stays polar, with 98% of the bulk's polarisation across its middle.", "shift_of_the_top's_electron_barrier_eV": {"r²SCAN+rVV10": 0.72, "PBEsol": 0.64, "LDA": 0.64, "RPBE": 0.67, "TASK": 0.84, "the_methods_agree_in_sign": "yes"}, "energy_of_the_change_eV_for_each_atom_added": {"r²SCAN+rVV10": -0.72, "PBEsol": -0.7, "LDA": -1.09, "RPBE": -0.11, "the_methods_agree_in_sign": "yes", "PBEsol_on_a_finer_k-mesh": -0.72}}}, "polarised_upwards": {"outcome": "It stays polar, with 103% of the bulk's polarisation across its middle.", "between_the_outermost_cation_planes_A": 17.43, "barriers_at_the_bottom_and_top_eV": {"HSE06's edges on r²SCAN+rVV10's line-up": {"for_electrons": [1.4, 1.98], "for_holes": [2.87, 2.3]}, "r²SCAN+rVV10": {"for_electrons": [1.07, 1.64], "for_holes": [2.29, 1.72]}, "PBEsol": {"for_electrons": [0.83, 1.36], "for_holes": [2.04, 1.52]}, "LDA": {"for_electrons": [0.79, 1.31], "for_holes": [2.03, 1.51]}, "RPBE": {"for_electrons": [0.92, 1.46], "for_holes": [2.1, 1.56]}, "TASK": {"for_electrons": [1.4, 2.02], "for_holes": [2.61, 1.99]}, "PBEsol_on_a_finer_k-mesh": {"for_electrons": [0.83, 1.35], "for_holes": [2.04, 1.52]}}, "upward_field_in_the_film_MV_per_cm": {"r²SCAN+rVV10": 3.3, "PBEsol": 3.0, "LDA": 3.0, "RPBE": 3.1, "TASK": 3.6}, "r²SCAN+rVV10_in_the_middle": {"upward_polarisation_of_its_structure_at_no_field_uC_per_cm2": 109.5, "upward_displacement_field_uC_per_cm2": 111.2, "strain_across_the_film_percent": 0.6}, "r²SCAN+rVV10_cation_planes_from_the_bottom": {"height_A": [0.0, 2.48, 4.97, 7.46, 9.96, 12.44, 14.91, 17.43], "cations'_offset_above_their_layer's_anions_A": [0.55, 0.52, 0.52, 0.53, 0.53, 0.52, 0.51, 0.56], "that_offset_in_the_bulk_A": [0.5, 0.5, 0.5, 0.5, 0.5, 0.5, 0.5, 0.5], "states_at_the_Fermi_level_per_eV_and_cation": [0.042, 0.0041, 0.00053, 6.8e-05, 4.9e-05, 0.00043, 0.0015, 0.03], "cations'_mean_Bader_charge_e": [2.18, 2.23, 2.23, 2.23, 2.23, 2.22, 2.23, 2.21]}, "r²SCAN+rVV10_interfaces": {"bottom": {"outermost_cations_to_the_electrode's_first_plane_A": 2.55, "that_plane's_buckling_A": 0.29, "outermost_non-metals'_heights_beyond_those_cations_A": {"N": [0.2, 0.21, 0.35, 0.45, 0.65, 0.68, 0.69, 0.84, 0.87]}, "contacts_from_the_film_to_the_electrode": [{"pair": "N–Mo", "per_nm2": 19.3, "shortest_and_mean_A": [2.06, 2.33]}, {"pair": "Al–Mo", "per_nm2": 13.3, "shortest_and_mean_A": [2.66, 2.92]}, {"pair": "Sc–Mo", "per_nm2": 15.7, "shortest_and_mean_A": [2.75, 3.29]}], "Bader_charge_of_the_electrode's_nearer_half_e_per_nm2": 3.42, "outermost_non-metals'_mean_Bader_charges_e": {"N": -2.01}, "search": "PET-MAD relaxed 192 structures, and DFT tried 4. In J/m² over the chosen one they had 0.00, 0.31, 0.23, 0.30 in r²SCAN+rVV10, roughly, and 0.00, 0.25, 0.29, 0.30 on PET-MAD."}, "top": {"outermost_cations_to_the_electrode's_first_plane_A": 3.09, "that_plane's_buckling_A": 0.44, "outermost_non-metals'_heights_beyond_those_cations_A": {"N": [-0.62, -0.6, -0.58, -0.56, -0.56, -0.56, -0.55, -0.54, -0.44, 1.8, 1.8, 1.81, 1.82, 1.83, 1.84]}, "contacts_from_the_film_to_the_electrode": [{"pair": "N–Mo", "per_nm2": 21.7, "shortest_and_mean_A": [2.0, 2.08]}, {"pair": "Sc–Mo", "per_nm2": 8.4, "shortest_and_mean_A": [3.14, 3.47]}, {"pair": "Al–Mo", "per_nm2": 3.6, "shortest_and_mean_A": [3.2, 3.26]}], "Bader_charge_of_the_electrode's_nearer_half_e_per_nm2": 5.57, "outermost_non-metals'_mean_Bader_charges_e": {"N": -1.92}, "search": "PET-MAD relaxed 192 structures, and DFT tried 4. In J/m² over the chosen one they had 0.00, 0.05, 0.10, 0.03 in r²SCAN+rVV10, roughly, and 0.00, 0.02, 0.05, 0.06 on PET-MAD."}}, "r²SCAN+rVV10_structure": {"formula": "Sc24N78Al48Mo60", "cell_A": [[5.636, 0.0, 0.0], [-2.818, 14.715, 0.0], [0.225, -0.266, 31.975]], "only_these_atoms_are_printed": "those from 0.7 Å inside the outermost cations' planes to 3.7 Å outside", "atoms_x_y_z_A": "Mo -0.56 10.33 -2.71; Mo 4.45 0.41 -2.66; Mo 1.85 7.60 -2.63; Mo 3.88 5.17 -2.61; Mo 0.73 12.56 -2.58; Mo 0.07 2.67 -2.54; Mo 1.70 0.12 -2.52; Mo 2.72 2.81 -2.51; Mo 0.79 5.28 -2.51; Mo -1.09 7.85 -2.51; Mo -2.29 12.56 -2.45; Mo 2.26 9.89 -2.42; N -0.91 11.63 -0.87; N 4.43 1.85 -0.84; N 1.90 12.91 -0.69; N 1.56 3.00 -0.68; N 1.71 6.64 -0.65; N -1.01 7.98 -0.45; N -0.90 4.92 -0.35; N 2.13 9.82 -0.21; N -0.82 14.67 -0.20; Sc 0.02 9.75 -0.08; Sc 5.56 0.06 -0.07; Sc 2.64 4.84 -0.04; Al 0.08 13.05 0.00; Al 2.72 1.64 0.01; Al 2.93 11.48 0.03; Al 2.84 8.08 0.04; Al -0.16 3.24 0.05; Al -0.03 6.53 0.08; N 2.66 4.81 16.82; N -0.03 3.15 16.83; N 2.79 1.70 16.86; N 5.53 0.03 16.87; N 2.89 7.98 16.87; N -0.05 9.78 16.88; N 0.13 12.99 16.88; N 2.96 11.52 16.90; N 0.07 6.65 17.00; Al 1.78 3.23 17.35; Al 4.62 1.63 17.35; Al 1.96 13.07 17.38; Al -0.83 11.43 17.40; Al 1.93 6.44 17.44; Al -0.96 8.22 17.46; Sc 1.95 9.75 17.47; Sc 4.64 4.88 17.51; Sc -0.95 14.68 17.54; N 1.49 3.34 19.23; N 4.43 1.71 19.24; N 2.29 13.14 19.24; N -0.46 11.50 19.26; N -1.43 8.83 19.27; N 2.45 6.02 19.28; Mo 2.93 2.50 20.35; Mo -1.85 12.38 20.41; Mo 0.08 9.90 20.44; Mo 0.96 4.93 20.44; Mo 4.73 0.06 20.48; Mo 2.79 9.76 20.53; Mo 3.89 5.07 20.55; Mo -0.79 7.41 20.55; Mo 1.84 7.41 20.57; Mo 0.95 12.33 20.59; Mo 0.16 2.44 20.60; Mo 1.95 0.07 20.80"}}, "polarised_downwards": {"outcome": "It stays polar, with 98% of the bulk's polarisation across its middle.", "between_the_outermost_cation_planes_A": 17.35, "barriers_at_the_bottom_and_top_eV": {"HSE06's edges on r²SCAN+rVV10's line-up": {"for_electrons": [1.7, 2.12], "for_holes": [2.43, 2.01]}, "r²SCAN+rVV10": {"for_electrons": [1.37, 1.78], "for_holes": [1.85, 1.44]}, "PBEsol": {"for_electrons": [1.1, 1.47], "for_holes": [1.64, 1.26]}, "LDA": {"for_electrons": [1.05, 1.43], "for_holes": [1.64, 1.25]}, "RPBE": {"for_electrons": [1.2, 1.59], "for_holes": [1.67, 1.29]}, "TASK": {"for_electrons": [1.73, 2.22], "for_holes": [2.13, 1.64]}, "PBEsol_on_a_finer_k-mesh": {"for_electrons": [1.09, 1.47], "for_holes": [1.64, 1.27]}}, "upward_field_in_the_film_MV_per_cm": {"r²SCAN+rVV10": 2.4, "PBEsol": 2.1, "LDA": 2.2, "RPBE": 2.2, "TASK": 2.8}, "r²SCAN+rVV10_in_the_middle": {"upward_polarisation_of_its_structure_at_no_field_uC_per_cm2": -104.0, "upward_displacement_field_uC_per_cm2": -102.8, "strain_across_the_film_percent": -0.2}, "r²SCAN+rVV10_cation_planes_from_the_bottom": {"height_A": [0.0, 2.5, 4.97, 7.44, 9.92, 12.39, 14.88, 17.35], "cations'_offset_above_their_layer's_anions_A": [-0.52, -0.49, -0.49, -0.49, -0.49, -0.49, -0.49, -0.47], "that_offset_in_the_bulk_A": [-0.5, -0.5, -0.5, -0.5, -0.5, -0.5, -0.5, -0.5], "states_at_the_Fermi_level_per_eV_and_cation": [0.047, 0.01, 0.0013, 0.00026, 9.4e-05, 0.00029, 0.0026, 0.022], "cations'_mean_Bader_charge_e": [2.05, 2.22, 2.23, 2.23, 2.22, 2.22, 2.23, 2.21]}, "r²SCAN+rVV10_interfaces": {"bottom": {"outermost_cations_to_the_electrode's_first_plane_A": 2.6, "that_plane's_buckling_A": 0.4, "outermost_non-metals'_heights_beyond_those_cations_A": {"N": [-0.61, -0.58, -0.57, -0.57, -0.56, -0.56, -0.49, -0.38, -0.36]}, "contacts_from_the_film_to_the_electrode": [{"pair": "Al–Mo", "per_nm2": 19.3, "shortest_and_mean_A": [2.75, 3.0]}, {"pair": "Sc–Mo", "per_nm2": 15.7, "shortest_and_mean_A": [2.79, 3.44]}], "Bader_charge_of_the_electrode's_nearer_half_e_per_nm2": -3.12, "outermost_non-metals'_mean_Bader_charges_e": {"N": -2.21}, "search": "PET-MAD relaxed 192 structures, and DFT tried 4. In J/m² over the chosen one they had 0.00, 0.04, 0.25, 0.27 in r²SCAN+rVV10, roughly, and 0.00, 0.20, 0.25, 0.26 on PET-MAD."}, "top": {"outermost_cations_to_the_electrode's_first_plane_A": 2.93, "that_plane's_buckling_A": 1.31, "outermost_non-metals'_heights_beyond_those_cations_A": {"N": [-0.14, 0.1, 0.34, 0.51, 0.52, 0.66, 0.68, 0.73, 0.78, 2.15, 3.08, 3.13, 3.22, 3.65, 3.78]}, "contacts_from_the_film_to_the_electrode": [{"pair": "N–Mo", "per_nm2": 47.0, "shortest_and_mean_A": [1.93, 2.13]}, {"pair": "Al–Mo", "per_nm2": 8.4, "shortest_and_mean_A": [2.72, 2.98]}, {"pair": "Sc–Mo", "per_nm2": 14.5, "shortest_and_mean_A": [2.95, 3.42]}], "Bader_charge_of_the_electrode's_nearer_half_e_per_nm2": 11.88, "outermost_non-metals'_mean_Bader_charges_e": {"N": -1.72}, "search": "PET-MAD relaxed 192 structures, and DFT tried 4. In J/m² over the chosen one they had 0.00, 0.12, 0.11, 0.14 in r²SCAN+rVV10, roughly, and 0.00, 0.05, 0.11, 0.11 on PET-MAD."}}, "r²SCAN+rVV10_structure": {"formula": "Sc24N78Al48Mo60", "cell_A": [[5.636, 0.0, 0.0], [-2.818, 14.715, 0.0], [2.081, 2.902, 32.006]], "only_these_atoms_are_printed": "those from 0.7 Å inside the outermost cations' planes to 3.7 Å outside", "atoms_x_y_z_A": "Mo 3.67 9.88 -2.78; Mo 2.76 0.03 -2.71; Mo 1.86 4.95 -2.68; Mo 0.83 2.55 -2.64; Mo -0.94 12.28 -2.63; Mo 3.67 2.45 -2.62; Mo 4.60 4.88 -2.61; Mo 1.87 12.25 -2.59; Mo -0.12 7.31 -2.56; Mo 2.73 7.48 -2.54; Mo 0.81 9.85 -2.42; Mo 0.01 0.05 -2.38; Al -1.92 13.08 -0.07; Al 1.02 8.14 -0.05; Al 0.95 11.51 -0.04; Al 3.84 6.52 -0.03; Al 1.00 1.70 -0.03; Sc -1.88 9.87 0.00; Al 3.84 3.32 0.04; Sc 0.88 14.71 0.08; Sc 0.97 4.92 0.09; N 0.16 0.04 0.36; N 0.24 9.81 0.38; N 2.81 8.02 0.49; N -0.14 12.91 0.56; N 2.79 1.82 0.56; N -0.02 6.71 0.57; N 3.04 4.93 0.57; N 2.73 11.64 0.58; N -0.01 3.15 0.61; Al 0.03 13.09 17.19; Al 2.80 1.68 17.19; N 3.61 0.04 17.22; Al -0.10 3.21 17.26; Al 2.94 8.22 17.27; Al 2.89 11.51 17.37; Al 0.23 6.51 17.39; N -1.88 9.87 17.45; Sc 2.98 4.98 17.48; Sc 0.05 0.05 17.49; Sc 0.16 9.73 17.52; N 0.89 4.76 17.69; N 4.06 6.79 17.86; N 1.06 1.86 17.87; N 1.07 11.68 18.01; N 3.77 3.09 18.04; N 1.27 7.93 18.09; N -1.62 12.89 18.13; Mo 1.55 3.29 19.42; N 5.06 0.08 19.50; Mo 0.03 12.04 19.74; Mo 4.07 7.14 19.76; Mo 4.29 3.00 20.14; Mo -2.26 13.25 20.15; Mo 1.19 7.80 20.25; N 2.69 1.77 20.43; N 3.06 8.72 20.48; Mo 0.51 14.54 20.52; N -1.72 11.33 20.57; Mo 0.82 0.99 20.62; Mo 0.21 5.29 20.63; Mo 2.03 10.50 20.67; Mo -0.72 9.58 20.72; Mo 3.01 5.22 20.73; N 1.56 12.60 21.01"}}, "notes_on_the_results": {"doubts": ["With the film polarised downwards, the top electrode's plane 1, counted from the film, rearranged, with atoms 0.7 Å (rms) from its crystal's sites."]}, "run_times": ["r²SCAN+rVV10 relaxation of the film's bulk crystal in VASP (12 atoms): 1,844 s on 32 vCPUs (AMD EPYC).", "r²SCAN+rVV10, PBEsol, LDA, RPBE, TASK band edges of the film's bulk crystal in VASP (12 atoms): 82 s on 32 vCPUs (Intel Xeon).", "HSE06 band edges of the film's bulk crystal in VASP (12 atoms): 927 s on 32 vCPUs (AMD EPYC).", "r²SCAN+rVV10 Berry phases and PBEsol optical permittivity of the film's bulk crystal in VASP (12 atoms): 672 s on 32 vCPUs (AMD EPYC).", "r²SCAN+rVV10 relaxation of an electrode's bulk crystal in VASP (2 atoms): 164 s on 16 vCPUs (AMD EPYC).", "r²SCAN+rVV10 relaxation and single points of a molecule in VASP (2 atoms): 178 s on 16 vCPUs (AMD EPYC).", "search for an interface's structure with the learned potential PET-MAD, 4 runs (132 to 138 atoms): 606 to 909 s each on 32 vCPUs (AMD EPYC, Intel Xeon).", "first relaxation of a capacitor with the learned potential PET-MAD, 18 runs (168 to 210 atoms): 15 to 32 s each on 8 vCPUs (AMD EPYC, Intel Xeon).", "r²SCAN+rVV10 relaxation of a capacitor in VASP, with steps from PET-MAD, 19 runs (168 to 210 atoms): 2,161 to 7,161 s each on 32 vCPUs (AMD EPYC, Intel Xeon).", "r²SCAN+rVV10 single point of a capacitor in VASP, with Bader charges by critic2, 3 runs (204 to 210 atoms): 1,691 to 2,957 s each on 32 vCPUs (AMD EPYC).", "PBEsol, LDA, RPBE single points of a capacitor in VASP, 3 runs (204 to 210 atoms): 1,833 to 2,596 s each on 32 vCPUs (AMD EPYC, Intel Xeon).", "PBEsol single point of a capacitor in VASP, 3 runs (204 to 210 atoms): 1,101 to 1,464 s each on 32 vCPUs (AMD EPYC, Intel Xeon).", "r²SCAN+rVV10 single point of a capacitor with spin in VASP, 3 runs (204 to 210 atoms): 2,960 to 3,917 s each on 32 vCPUs (AMD EPYC, Intel Xeon).", "TASK single point of a capacitor in VASP, 3 runs (204 to 210 atoms): 1,668 to 4,122 s each on 32 vCPUs (AMD EPYC).", "r²SCAN+rVV10 band edges and Berry phase of a crystal that repeats the film's middle in VASP, 3 runs (12 atoms): 105 to 179 s each on 32 vCPUs (AMD EPYC)."]}